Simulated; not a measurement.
{"formula": "AmI2", "space_group": "P2_1/c", "property": "dielectric response", "method": {"name": "r²SCAN+rVV10 finite displacements for the vibrations and the Born charges, by forces and Berry phases, and HSE06 perturbation theory for the electronic permittivity, at 0 K, in its magnetic order", "program": "dft", "known_error": "In our tests of this method on magnetic insulators in which HSE06 gave a value, most of them with a U, the electronic permittivity was typically 5% from the measured one (12 crystals, whose mean errors reached 10%), and the static one typically 7% (15, many measured at room temperature, whose mean errors reached 21%)."}, "notes": ["The indices and the reflectance, at normal incidence, hold well below the gap and above the vibrations, and the polarisability is by Clausius and Mossotti's relation. A single permittivity is a mean over directions, and the single index and the reflectance follow from the mean electronic permittivity. The principal indices are listed lowest first, and the birefringence is their spread.", "Tensors have x along a and y in the plane of a and b, and a Born tensor is that of the atom at its site's listed position, with a row for each direction of the field. An element's sites are numbered in the structure's order.", "The listed frequencies are harmonic, at Γ and transverse, with each degenerate set given once. Stability away from Γ wasn't calculated.", "The remaining notes are on the crystal's structure and ground state.", "Nearly all the compounds of Am from which the hull is built are copies of like elements' compounds, so a missing competing phase is likelier than usual.", "In our tests against measurement, r²SCAN bound trivalent americium too weakly, by about 0.8 eV for each Am atom, and tetravalent by 0.4. So it can make americium divalent where it really isn't.", "r²SCAN puts the filled 5f levels of americium too high and the empty ones too low, so the real gap may be much wider than r²SCAN's, as it was by 1.5 to 2 eV in our tests of three dioxides.", "The ground state's two gaps alone don't show whether spin–orbit coupling has inverted the bands.", "With spin–orbit coupling a gap in r²SCAN+rVV10 is usually too narrow, unless the bands are inverted, so it needn't be nearer the real one than the gap without.", "r²SCAN+rVV10 can choose the wrong magnetic order, or give one to a crystal that really has none."], "caution": "Some of these results are doubtful; see the notes after them.", "values": {"static_permittivity": 8.46, "electronic_permittivity": 4.83, "ionic_permittivity": 3.62, "refractive_index": 2.2, "principal_refractive_indices": [2.161, 2.2, 2.234], "birefringence": 0.073, "reflectance_below_the_gap": 0.14, "electronic_polarisability_Å3_per_formula_unit": 15.7, "static_permittivity_tensor": [[8.58, 0, 0.04], [0, 8.56, 0], [0.04, 0, 8.22]], "electronic_permittivity_tensor": [[4.76, 0, 0.08], [0, 4.99, 0], [0.08, 0, 4.75]], "born_charges_e": [{"site": "Am", "mean": 2.6, "tensor": [[2.54, 0.15, 0.1], [-0.07, 2.77, -0.03], [0.08, -0.21, 2.48]]}, {"site": "I1", "mean": -1.27, "tensor": [[-1.01, 0.04, -0.02], [0.02, -1.49, 0.18], [-0.03, 0.25, -1.3]]}, {"site": "I2", "mean": -1.33, "tensor": [[-1.53, 0.47, -0.08], [0.52, -1.28, -0.32], [-0.05, -0.27, -1.18]]}], "infrared_active_frequencies_cm-1": [38, 42, 47, 57, 64, 70, 72, 83, 84, 84, 87, 91, 102, 109, 114], "permittivity_that_each_adds": [0.09, 0.02, 0.5, 0.07, 0.35, 0.24, 0.15, 0.05, 0.76, 0.05, 0.29, 0.24, 0.51, 0.29, 0.0], "other_optical_frequencies_cm-1": [35, 36, 41, 44, 46, 53, 63, 67, 68, 74, 75, 81, 81, 102, 104, 109, 109, 117], "highest_polar_longitudinal_frequency_cm-1": 122}, "structure": {"cell": {"a": 7.389, "b": 8.207, "c": 7.779, "beta": 97.52}, "sites": [["Am", "4e", 0.2069, 0.0558, 0.3082], ["I", "4e", 0.0865, 0.7241, 0.5025], ["I", "4e", 0.3993, 0.1068, 0.717]], "relaxed_in": "r²SCAN+rVV10", "starting_structure": "a measured one from the Crystallography Open Database"}, "ground_state": {"method": "r²SCAN+rVV10", "program": "dft", "energy_above_hull_meV_per_atom": 0, "magnetic_order": "ferromagnetic"}, "notes_on_the_results": {"notes": ["Perturbation theory here doesn't take r²SCAN with spin, so the electronic permittivity is HSE06's, on the same structure. The field's k-mesh was a little too coarse. So HSE06's response is corrected by half of the change that PBEsol+U shows from that mesh to a converged one, since HSE06's electronic permittivity changed by about that share in our tests. Uncorrected, the mean electronic permittivity is 4.81.", "Of the 3.62 that the ions add to the mean permittivity, 0.76 comes from the vibration at 84 cm⁻¹ (kinetic energy 65% I and 35% Am), 0.51 from that at 102 cm⁻¹ (75% I and 25% Am) and 0.50 from that at 47 cm⁻¹ (81% I and 19% Am). The polar vibrations' mean frequency, weighted by what each adds and taken over inverse squares, is 72 cm⁻¹. That leaves out those under 42 cm⁻¹, which together add only 0.09.", "The lowest optical vibration's kinetic energy is 79% I and 21% Am, and the highest one's 88% I and 12% Am.", "Spin–orbit coupling more than halves the gap in r²SCAN+rVV10, so these values, which leave it out, may be far off.", "Where the gap without exact exchange is narrow or closed, as it is here, HSE06's electronic permittivity can be far off.", "The structure's symmetry forbids piezoelectricity.", "For comparison, the crystal was relaxed again and calculated wholly in PBEsol, with a U of 4 eV on Am, without dispersion forces. Its volume there is 0.8% smaller. Its gap on the k-mesh is then 2.16 eV. That gives a mean electronic permittivity of 5.34 and a static one of 9.23, with the lowest vibration at 29 cm⁻¹. That relaxation, and any run in PBEsol with phonons or Berry phases, count in this record's times, but not in its values.", "The remaining notes are on the crystal's structure and ground state.", "Its volume ends 6% smaller than in the measured structure from which it began, which is beyond the usual error.", "The gap depends on the magnetic order: on the k-points of the final runs in r²SCAN+rVV10, an order with opposed spins at +4.2 meV per Am has a gap about 0.3 eV wider than the given order's."]}, "run_times": {"this_property": ["r²SCAN+rVV10 finite-difference Γ-point phonons with their ground state (12 atoms, 54 k-points, spin-polarised): 8.4 min on 16 vCPUs (AMD EPYC).", "r²SCAN+rVV10 single point with Berry-phase polarisation, 19 runs (12 atoms, 5×5×5 k-mesh, spin-polarised): 3.0 to 19 min each on 16 vCPUs, summing to 2.9 h.", "HSE06 single point (12 atoms, 3×3×3 k-mesh, spin-polarised): 13 min on 16 vCPUs (Intel Xeon).", "HSE06 DFPT permittivity and Born charges with their ground state (12 atoms, 3×3×3 k-mesh, spin-polarised): 63 min on 32 vCPUs (Intel Xeon).", "PBEsol+U single point (12 atoms, 3×3×3 k-mesh, spin-polarised): 29 s on 4 vCPUs (AMD EPYC).", "PBEsol+U single point (12 atoms, 90 k-points, spin-polarised): 68 s on 16 vCPUs (Intel Xeon).", "PBEsol+U single point with band energies, 5 runs (12 atoms, 90 k-points, spin-polarised): from 50 s (bands at 23 k-points) to 2.2 min (bands at 70 k-points) on 16 vCPUs, summing to 6.6 min.", "PBEsol+U DFPT permittivity and Born charges with their ground state (12 atoms, 3×3×3 k-mesh, spin-polarised): 6.5 min on 16 vCPUs (Intel Xeon).", "PBEsol+U DFPT permittivity and Born charges with their ground state (12 atoms, 36 k-points, 384-point k-mesh for the field's response in a reduced basis, spin-polarised): 5.2 min on 32 vCPUs (Intel Xeon).", "PBEsol+U relaxation, 2 runs (12 atoms, spin-polarised): 68 s (90 k-points, 2 steps) and 1.8 min (3×3×3 k-mesh, 9 steps) on 16 vCPUs (AMD EPYC).", "PBEsol+U DFPT Γ-point phonons, permittivity and Born charges with their ground state (12 atoms, 36 k-points, 8×8×8 k-mesh for the field's response in a reduced basis, spin-polarised): 12 min on 32 vCPUs (Intel Xeon).", "Together these used 99 vCPU-hours."]}}